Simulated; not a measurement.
{"material": "TiN(001) on ZrC(110) (rock salt structure)", "family": "metal films on conducting carbides and nitrides", "design": {"metal": "TiN(001)", "substrate": "ZrC(110)"}, "interface": "TiN(001) on ZrC(110) (rock salt structure)", "metal_structure": "rock salt", "model": "A clean film on a clean face, at 0 K. It is strained to a common cell with at least six of its atoms to a layer, and never to a smaller one or a multiple of that, even where the two lattices match, so it usually meets the face at many different sites. The work of adhesion is the work to part them, or twice the metal's surface energy if that is less. The contact angle follows from it by the Young–Dupré equation.", "method": "r²SCAN+rVV10 with PAW, in the DFT code. The learned potential PET-MAD searched for the face's reconstruction and the film's placing, and DFT relaxed the lowest that it found, with the ceramic's lower half held and the film's outer layers rigid. There is no dipole correction. The film was laid on two reconstructions. The first is from a search of the face's smallest cell, and the second is the lowest that fits this cell from further searches, of larger cells too. The work is counted from the more stable interface, which is the first, to the lower of the two bare slabs and of the two free films. The structures, the distances and the work before the sides relax are that interface's. The ceramic's surface energy is that of the lowest reconstruction that PET-MAD found in short searches of the face's smallest cell and of larger ones, by r²SCAN+rVV10, with its own PAW datasets and a smooth cutoff centred on 390 eV. It was relaxed on the slab's top, and the underside's share was taken off, so that the value is for a slab with it on both faces. A longer search might lower it. The metal's surface energy is for the film's own strain, by r²SCAN+rVV10, with its own PAW datasets and a smooth cutoff centred on 510 eV. The crystal was strained in the plane as the film is, and its planes' spacing was relaxed. A slab of eight such planes, with one cell in the plane and so no room to reconstruct, was relaxed, and counted from that crystal. With no strain that method gives 1.77 J/m², against 1.78 at 450 eV in the DFT code. Each material's crystal and the ceramic's surface energy were calculated once beforehand, and aren't among this design's timed runs. The crystals are from the DFT code.", "check_against_measurements": {"summary": "The work of adhesion was compared with published wetting, mostly read at second hand (Samsonov 1980, Xiao 1996, Nicholas 1998, Frage 2002, and others). Nearly all is of liquid drops, whose works were divided by 0.78, the median ratio of the liquids' measured tensions to the calculated surface energies. Only six pairs on these crystals were scored, too few for a verdict. Changes between Ag, Cu, Co and Ni on TiN were 0.89 J/m² off, against 1.68 for predicting none. The one change of substrate was 2.7 J/m² off, against a single doubtful angle for Co on ZrN, so the least change is supported only for a change of metal. On TiN and TiC, Ag, Cu, Co and Sn came out 0.5 to 1.2 J/m² too high. Pairs that reacted in the laboratory or were disputed were left out, though some are allowed here, such as Co on TiC. The angle was not scored, and the height is unchecked. Those six are all on the rock salt structure. Two that were found later, Cu on Mo₂C and Ag on Ti₂SnC, were missed by 0.1 and 0.2 J/m². The second was calculated to wet fully, so its value is just twice silver's surface energy. The other structures are unchecked, as are films of Sb, Bi and compounds.", "properties": {"work of adhesion": {"bar": "missed, with an error in a change of 1.30 J/m² where at most 0.45 was allowed, on 4 independent changes where 8 were needed", "least_change_taken_as_resolved": "1.5 J/m²"}}}, "warnings": ["The film is perfectly ordered, and none of its elements is let gather at a face. Its contact angle is only formal."], "caution": "Some of these results are doubtful; see the notes after them.", "work_of_adhesion_J_per_m2": 2.25, "work_to_part_J_per_m2": 2.25, "work_to_part_before_sides_relax_J_per_m2": 5.98, "work_to_part_by_PET_MAD_J_per_m2": null, "given_back_as_sides_relax_J_per_m2": null, "contact_angle_degrees": 79, "metal_surface_energy_J_per_m2": 1.9, "ceramic_surface_energy_mean_of_both_faces_J_per_m2": 3.29, "first_layer_above_highest_ceramic_atom_angstrom": 2.06, "first_layer_to_nearest_ceramic_atom": {"N–Zr": {"least_angstrom": 2.32, "mean_angstrom": 2.89, "film_atoms": 10, "film_atoms_near_the_least": 6, "near_means_within_angstrom": 0.35}, "N–C": {"least_angstrom": 2.7, "mean_angstrom": 2.92, "film_atoms": 10, "film_atoms_near_the_least": 6, "near_means_within_angstrom": 0.35}, "Ti–Zr": {"least_angstrom": 2.91, "mean_angstrom": 3.02, "film_atoms": 10, "film_atoms_near_the_least": 10, "near_means_within_angstrom": 0.35}, "Ti–C": {"least_angstrom": 2.0, "mean_angstrom": 2.7, "film_atoms": 10, "film_atoms_near_the_least": 5, "near_means_within_angstrom": 0.35}}, "in_the_top_angstrom_of_a_cell_of_the_bare_face": "1 C and 1 Zr, for the reconstruction under the film", "area_angstrom2": 93.8, "film_principal_strains": [0.056, -0.0044], "angle_as_laid_between_film_shortest_in_plane_bond_and_face_shortest_repeat_degrees": 19.5, "k_mesh": [4, 2, 1], "structure_relaxed_by_PET_MAD": {"cell_angstrom": [[6.651, 0.0, 0.0], [0.0, 14.109, 0.0], [0.0, 0.0, 26.34]], "elements": ["Zr", "Zr", "Zr", "Zr", "Zr", "Zr", "C", "C", "C", "C", "C", "C", "Zr", "Zr", "Zr", "Zr", "Zr", "Zr", "C", "C", "C", "C", "C", "C", "Zr", "Zr", "Zr", "Zr", "Zr", "Zr", "C", "C", "C", "C", "C", "C", "Zr", "Zr", "Zr", "Zr", "Zr", "Zr", "C", "C", "C", "C", "C", "C", "Zr", "Zr", "Zr", "Zr", "Zr", "Zr", "C", "C", "C", "C", "C", "C", "Ti", "Ti", "Ti", "Ti", "Ti", "Ti", "Ti", "Ti", "Ti", "Ti", "N", "N", "N", "N", "N", "N", "N", "N", "N", "N", "Ti", "Ti", "Ti", "Ti", "Ti", "Ti", "Ti", "Ti", "Ti", "Ti", "N", "N", "N", "N", "N", "N", "N", "N", "N", "N", "Ti", "Ti", "Ti", "Ti", "Ti", "Ti", "Ti", "Ti", "Ti", "Ti", "N", "N", "N", "N", "N", "N", "N", "N", "N", "N", "Ti", "Ti", "Ti", "Ti", "Ti", "Ti", "Ti", "Ti", "Ti", "Ti", "N", "N", "N", "N", "N", "N", "N", "N", "N", "N"], "positions_angstrom": [[1.665, 2.353, 5.546], [1.665, 7.056, 5.546], [1.665, 11.759, 5.546], [4.991, 2.353, 5.546], [4.991, 7.056, 5.546], [4.991, 11.759, 5.546], [1.662, -0.0, 5.5], [1.662, 4.703, 5.5], [1.662, 9.406, 5.5], [4.987, -0.0, 5.5], [4.987, 4.703, 5.5], [4.987, 9.406, 5.5], [0.001, 0.001, 7.051], [0.001, 4.704, 7.051], [0.001, 9.407, 7.051], [3.327, 0.001, 7.051], [3.327, 4.704, 7.051], [3.327, 9.407, 7.051], [0.001, 2.353, 7.003], [0.001, 7.056, 7.003], [0.001, 11.759, 7.003], [3.327, 2.353, 7.003], [3.327, 7.056, 7.003], [3.327, 11.759, 7.003], [1.663, 2.352, 8.739], [1.663, 7.054, 8.739], [1.663, 11.758, 8.739], [4.988, 2.352, 8.739], [4.988, 7.054, 8.739], [4.988, 11.758, 8.739], [1.663, 0.0, 8.739], [1.663, 4.703, 8.739], [1.663, 9.406, 8.739], [4.988, 0.0, 8.739], [4.988, 4.703, 8.739], [4.988, 9.406, 8.739], [-0.045, 0.018, 10.479], [0.023, 4.7, 10.35], [-0.057, 9.404, 10.367], [3.334, -0.014, 10.443], [3.35, 4.702, 10.361], [3.303, 9.404, 10.428], [0.066, 2.355, 10.448], [0.008, 7.044, 10.357], [-0.099, 11.768, 10.498], [3.35, 2.35, 10.448], [3.356, 7.066, 10.368], [3.29, 11.742, 10.502], [1.785, 2.258, 12.016], [1.677, 7.086, 11.846], [1.526, 11.773, 12.001], [5.089, 2.45, 11.986], [5.034, 7.041, 12.009], [4.875, 11.657, 12.057], [1.647, -0.055, 12.117], [1.679, 4.702, 12.051], [1.557, 9.416, 12.003], [4.976, 0.212, 12.21], [4.992, 4.77, 12.046], [5.049, 9.296, 12.158], [7.143, 16.472, 14.694], [4.448, 15.123, 14.437], [8.451, 13.958, 14.14], [6.655, 19.007, 13.437], [9.788, 18.908, 13.498], [6.988, 23.417, 13.522], [4.088, 22.875, 14.228], [8.406, 21.098, 14.705], [5.855, 26.727, 14.656], [9.674, 25.397, 14.711], [6.502, 14.58, 14.655], [3.762, 13.217, 14.566], [7.784, 26.031, 14.398], [5.326, 17.288, 14.336], [9.088, 15.937, 14.376], [6.784, 21.256, 13.597], [3.403, 20.891, 13.642], [8.151, 18.959, 14.718], [5.019, 24.731, 14.466], [8.918, 23.255, 14.632], [9.188, 16.101, 16.599], [6.483, 14.616, 16.692], [3.742, 13.307, 16.657], [7.804, 18.925, 16.62], [5.103, 17.591, 16.429], [9.051, 23.177, 16.641], [6.383, 21.741, 16.751], [3.864, 20.279, 16.746], [7.747, 25.938, 16.637], [5.163, 24.488, 16.543], [7.135, 16.784, 16.629], [4.47, 15.377, 16.572], [8.46, 13.964, 16.653], [5.786, 19.626, 16.594], [9.849, 18.202, 16.667], [7.076, 23.84, 16.669], [4.456, 22.427, 16.441], [8.444, 21.045, 16.671], [5.778, 26.649, 16.635], [9.765, 25.275, 16.656], [7.122, 16.791, 18.727], [4.461, 15.38, 18.727], [8.452, 13.97, 18.727], [5.792, 19.613, 18.727], [9.782, 18.202, 18.727], [7.122, 23.846, 18.727], [4.461, 22.435, 18.727], [8.452, 21.024, 18.727], [5.792, 26.668, 18.727], [9.782, 25.257, 18.727], [6.457, 14.675, 18.727], [3.796, 13.264, 18.727], [7.787, 25.962, 18.727], [5.126, 17.497, 18.727], [9.117, 16.086, 18.727], [6.457, 21.73, 18.727], [3.796, 20.319, 18.727], [7.787, 18.908, 18.727], [5.126, 24.551, 18.727], [9.117, 23.14, 18.727], [9.117, 16.086, 20.84], [6.457, 14.675, 20.84], [3.796, 13.264, 20.84], [7.787, 18.908, 20.84], [5.126, 17.497, 20.84], [9.117, 23.14, 20.84], [6.457, 21.73, 20.84], [3.796, 20.319, 20.84], [7.787, 25.962, 20.84], [5.126, 24.551, 20.84], [7.122, 16.791, 20.84], [4.461, 15.38, 20.84], [8.452, 13.97, 20.84], [5.792, 19.613, 20.84], [9.782, 18.202, 20.84], [7.122, 23.846, 20.84], [4.461, 22.435, 20.84], [8.452, 21.024, 20.84], [5.792, 26.668, 20.84], [9.782, 25.257, 20.84]]}, "structure_relaxed_by_DFT": {"cell_angstrom": [[6.651, 0.0, 0.0], [0.0, 14.109, 0.0], [0.0, 0.0, 26.34]], "elements": ["Zr", "Zr", "Zr", "Zr", "Zr", "Zr", "C", "C", "C", "C", "C", "C", "Zr", "Zr", "Zr", "Zr", "Zr", "Zr", "C", "C", "C", "C", "C", "C", "Zr", "Zr", "Zr", "Zr", "Zr", "Zr", "C", "C", "C", "C", "C", "C", "Zr", "Zr", "Zr", "Zr", "Zr", "Zr", "C", "C", "C", "C", "C", "C", "Zr", "Zr", "Zr", "Zr", "Zr", "Zr", "C", "C", "C", "C", "C", "C", "Ti", "Ti", "Ti", "Ti", "Ti", "Ti", "Ti", "Ti", "Ti", "Ti", "N", "N", "N", "N", "N", "N", "N", "N", "N", "N", "Ti", "Ti", "Ti", "Ti", "Ti", "Ti", "Ti", "Ti", "Ti", "Ti", "N", "N", "N", "N", "N", "N", "N", "N", "N", "N", "Ti", "Ti", "Ti", "Ti", "Ti", "Ti", "Ti", "Ti", "Ti", "Ti", "N", "N", "N", "N", "N", "N", "N", "N", "N", "N", "Ti", "Ti", "Ti", "Ti", "Ti", "Ti", "Ti", "Ti", "Ti", "Ti", "N", "N", "N", "N", "N", "N", "N", "N", "N", "N"], "positions_angstrom": [[1.665, 2.353, 5.546], [1.665, 7.056, 5.546], [1.665, 11.759, 5.546], [4.991, 2.353, 5.546], [4.991, 7.056, 5.546], [4.991, 11.759, 5.546], [1.662, -0.0, 5.5], [1.662, 4.703, 5.5], [1.662, 9.406, 5.5], [4.987, -0.0, 5.5], [4.987, 4.703, 5.5], [4.987, 9.406, 5.5], [0.001, 0.001, 7.051], [0.001, 4.704, 7.051], [0.001, 9.407, 7.051], [3.327, 0.001, 7.051], [3.327, 4.704, 7.051], [3.327, 9.407, 7.051], [0.001, 2.353, 7.003], [0.001, 7.056, 7.003], [0.001, 11.759, 7.003], [3.327, 2.353, 7.003], [3.327, 7.056, 7.003], [3.327, 11.759, 7.003], [1.663, 2.352, 8.739], [1.663, 7.054, 8.739], [1.663, 11.758, 8.739], [4.988, 2.352, 8.739], [4.988, 7.054, 8.739], [4.988, 11.758, 8.739], [1.663, 0.0, 8.739], [1.663, 4.703, 8.739], [1.663, 9.406, 8.739], [4.988, 0.0, 8.739], [4.988, 4.703, 8.739], [4.988, 9.406, 8.739], [-0.025, 0.002, 10.433], [-0.0, 4.701, 10.323], [-0.017, 9.418, 10.348], [3.334, 0.001, 10.434], [3.342, 4.69, 10.354], [3.324, 9.409, 10.323], [0.025, 2.345, 10.463], [-0.013, 7.052, 10.322], [-0.04, 11.765, 10.473], [3.357, 2.345, 10.486], [3.345, 7.059, 10.323], [3.288, 11.763, 10.456], [1.717, 2.315, 12.033], [1.673, 7.059, 11.8], [1.58, 11.798, 12.003], [5.076, 2.419, 12.025], [4.99, 7.059, 11.986], [4.878, 11.693, 12.017], [1.648, -0.002, 12.104], [1.69, 4.745, 12.059], [1.652, 9.368, 12.046], [4.973, -0.028, 12.172], [4.945, 4.778, 12.079], [5.035, 9.338, 12.084], [6.933, 16.621, 14.703], [4.151, 15.378, 14.597], [8.227, 14.1, 14.107], [6.681, 19.082, 13.371], [9.836, 19.014, 13.492], [6.852, 23.327, 13.47], [3.334, 23.257, 13.406], [8.3, 21.172, 14.71], [5.619, 26.969, 14.598], [9.497, 25.68, 14.708], [6.272, 14.774, 14.648], [3.507, 13.45, 14.655], [7.564, 26.243, 14.419], [5.025, 17.396, 14.434], [8.861, 16.072, 14.447], [6.741, 21.262, 13.497], [3.25, 21.079, 13.518], [8.046, 19.074, 14.749], [4.735, 24.951, 14.432], [8.525, 23.296, 14.73], [8.959, 16.309, 16.641], [6.28, 14.774, 16.719], [3.499, 13.436, 16.716], [7.563, 19.062, 16.639], [4.893, 17.731, 16.416], [8.897, 23.288, 16.649], [6.152, 21.925, 16.796], [3.652, 20.406, 16.8], [7.48, 26.033, 16.643], [4.909, 24.619, 16.431], [6.901, 16.939, 16.659], [4.243, 15.532, 16.629], [8.216, 14.107, 16.715], [5.57, 19.772, 16.627], [9.621, 18.336, 16.74], [6.832, 23.99, 16.722], [4.236, 22.567, 16.632], [8.229, 21.175, 16.692], [5.54, 26.801, 16.631], [9.54, 25.402, 16.665], [6.892, 16.936, 18.761], [4.232, 15.525, 18.761], [8.222, 14.114, 18.761], [5.562, 19.758, 18.761], [9.552, 18.347, 18.761], [6.892, 23.99, 18.761], [4.232, 22.579, 18.761], [8.222, 21.168, 18.761], [5.562, 26.812, 18.761], [9.552, 25.401, 18.761], [6.227, 14.82, 18.762], [3.566, 13.409, 18.762], [7.557, 26.107, 18.762], [4.897, 17.641, 18.762], [8.887, 16.23, 18.762], [6.227, 21.874, 18.762], [3.566, 20.463, 18.762], [7.557, 19.052, 18.762], [4.897, 24.696, 18.762], [8.887, 23.285, 18.762], [8.887, 16.23, 20.874], [6.227, 14.82, 20.874], [3.566, 13.409, 20.874], [7.557, 19.052, 20.874], [4.897, 17.641, 20.874], [8.887, 23.285, 20.874], [6.227, 21.874, 20.874], [3.566, 20.463, 20.874], [7.557, 26.107, 20.874], [4.897, 24.696, 20.874], [6.892, 16.936, 20.874], [4.232, 15.525, 20.874], [8.222, 14.114, 20.874], [5.562, 19.758, 20.874], [9.552, 18.347, 20.874], [6.892, 23.99, 20.874], [4.232, 22.579, 20.874], [8.222, 21.168, 20.874], [5.562, 26.812, 20.874], [9.552, 25.401, 20.874]]}, "notes_on_the_results": {"warnings": ["The first layer's atoms have moved sideways against one another by 0.5 Å in rms, so that layer has turned or rearranged under the rest of the film, and the results are for that structure.", "The first layer has been pulled out of shape. For 4 of its 10 Ti and 2 of its 10 N, the nearest atom of the film's other layers is 3.32 to 3.42 Å away, against 2.11 Å as it was laid. Parting the film just behind that layer wasn't calculated.", "The film lies on a reconstruction that, when bare, is 0.45 J/m² above the other. The work to part assumes that the face has time to rebuild as it's bared, and would be 2.70 J/m² if it hadn't. A film that is laid cold may stay on the lower reconstruction, where it takes 1.89 J/m² to part.", "The face's reconstructions come from short searches, so the film or the bare face may prefer yet another.", "To fit the cell, the film's area is enlarged by over 5%. The metal's surface energy is that strained film's. The comparison with measurements used unstrained ones, so it doesn't test this one.", "The work to part, the contact angle and any cap on the work of adhesion are the strained film's too. A thick film or a drop would shed the strain, and its values would need a less strained cell."], "why_null": "work_to_part_by_PET_MAD_J_per_m2 and given_back_as_sides_relax_J_per_m2 weren't calculated for the slabs that give the work to part."}, "run_times": ["search of a film's placings with PET-MAD (140 atoms): 291 s on 16 vCPUs (AMD EPYC).", "r²SCAN+rVV10 relaxation of a slab, 6 runs (60 to 140 atoms): 22 to 1,272 s each on 16 vCPUs (AMD EPYC, Intel Xeon).", "r²SCAN+rVV10 single point of a bare slab, 2 runs (60 atoms): 32 to 55 s each on 16 vCPUs (AMD EPYC, Intel Xeon).", "r²SCAN+rVV10 single point of a bare film in the DFT code, 2 runs (80 atoms): 34 to 187 s each on 16 vCPUs (AMD EPYC, Intel Xeon).", "r²SCAN+rVV10 single point of a joined cell, 2 runs (140 atoms): 102 to 177 s each on 16 vCPUs (Intel Xeon).", "search of a film's placings with PET-MAD (140 atoms): 85 s on 16 vCPUs (Intel Xeon).", "r²SCAN+rVV10 relaxation of a joined cell (140 atoms): 1,522 s on 16 vCPUs (Intel Xeon).", "r²SCAN+rVV10 relaxation of a bare slab, 2 runs (60 atoms): 37 to 169 s each on 16 vCPUs (AMD EPYC).", "r²SCAN+rVV10 relaxation of a bare film in the DFT code, 2 runs (80 atoms): 215 to 260 s each on 16 vCPUs (AMD EPYC, Intel Xeon).", "r²SCAN+rVV10 relaxation of a metal's crystal and slab, 2 runs (16 atoms): 38 to 81 s each on 16 vCPUs (AMD EPYC, Intel Xeon)."]}